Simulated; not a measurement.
{"formula": "TaVSe4", "space_group": "C2/m", "property": "Bader charges", "method": {"name": "r²SCAN+rVV10, with Bader's analysis of the density", "program": "our DFT code", "known_error": "In our tests on over 100 crystals, our DFT code's and VASP's mean charges of an element differed by 0.01 e in the median, and by about 0.3 e at most, in perchlorates, where our DFT code's match a calculation with all the electrons."}, "notes": ["A Bader charge is not an oxidation state: in a salt it's usually smaller, and in an alloy it also counts how the atoms share the space.", "Our own script averages the atoms' charges, and gives any maximum of the density on a bond between two like atoms of a non-metal or metalloid to those atoms.", "Electrons between the atoms, as in an electride, count as an atom's unless the density has a maximum there.", "The values leave out spin–orbit coupling.", "The remaining notes are on the crystal's structure and ground state.", "Without a U, r²SCAN+rVV10 can turn an insulating sulfide or selenide with moments into a metal, as r²SCAN did GaV₄S₈ in our tests, though most such metals had no gap in HSE06 either.", "r²SCAN+rVV10 can give a metal moments that are too large, or that the real one lacks, and can choose the wrong order."], "structure": {"cell": {"a": 13.8, "b": 3.474, "c": 6.067, "beta": 115.69}, "sites": [["Ta", "2a", 0, 0, 0], ["V", "2d", 0, 0.5, 0.5], ["Se", "4i", 0.125, 0, 0.4605], ["Se", "4i", 0.3721, 0, 0.0441]], "relaxed_in": "r²SCAN+rVV10", "starting_structure": "a calculated one from the Alexandria database"}, "values": {"mean_charges_e": {"Ta": 1.84, "V": 1.37, "Se": -0.8}, "mean_basin_volumes_Å3": {"Ta": 13.1, "V": 10.1, "Se": 27.0}}, "ground_state": {"method": "r²SCAN+rVV10", "program": "our DFT code", "energy_above_hull_meV_per_atom": 2, "magnetic_order": "antiferromagnetic"}, "run_times": {"this_property": ["Our DFT code, r²SCAN+rVV10 single point with Bader charges (12 atoms, 384 k-points, spin-polarised): 67 s on 16 vCPUs (AMD EPYC)."]}}